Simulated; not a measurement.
{"title": "Infrared bands before and after a step. First ligand exchange, on β-Si₃N₄(0001) with 6.0 NH₂ and 6.0 NH per nm²: HfCl₄ binds at N–H and loses Cl as HCl", "sort": "first ligand exchange", "process": "Steps of this sort occur in a precursor's half-cycle of atomic layer deposition. These molecules and this surface are one of many combinations that were calculated for comparison, and need not be a working process.", "equation": "N–H* + HfCl₄ → N–HfCl₃* + HCl", "notation": "A star marks what is bound to the surface.", "surface": "β-Si₃N₄(0001) with 6.0 NH₂ and 6.0 NH per nm²", "molecules": ["HfCl₄, hafnium tetrachloride", "HCl, hydrogen chloride"], "series": [{"series": "on several surfaces: HfCl₄ binds at X–H and loses Cl as HCl", "what_changes": "the surface", "here": "β-Si₃N₄(0001) with 6.0 NH₂ and 6.0 NH per nm²"}, {"series": "on β-Si₃N₄(0001) with 6.0 NH₂ and 6.0 NH per nm²: MCl₄ binds at N–H and loses Cl as HCl", "what_changes": "the central atom M", "here": "Hf"}, {"series": "on β-Si₃N₄(0001) with 6.0 NH₂ and 6.0 NH per nm²: HfL₄ binds at N–H and loses L as HL", "what_changes": "the ligand L", "here": "Cl"}, {"series": "on β-Si₃N₄(0001) with 6.0 NH₂ and 6.0 NH per nm²: HfCl₄ loses one Cl after another, the first as it arrives from the gas", "what_changes": "the number of ligands already lost", "here": 0}], "method": {"structures": "The slab was cut from the bulk crystal, with five atomic planes. Its lowest layers are held at the bulk's places, and their cut bonds are capped with H. Its top was annealed with the learned potential PET-MAD-S 1.6, and r²SCAN+rVV10 then chose among several forms. The cell has r²SCAN+rVV10's own lattice constants. The crystal's own narrow channels run straight through the slab, to its held back. A learned potential (or in a few steps a rule) proposed the step's product, and r²SCAN+rVV10 in our DFT code relaxed it and the surface before the step. Lower forms may exist. The periodic cell is 13.16 by 13.16 Å at 120°, with about 10 Å of vacuum along z. For this record each method relaxed all but the 60 held atoms again, in that same cell, by our quasi-Newton optimiser on VASP's forces, to 0.015 eV/Å unless a doubt says otherwise.", "dft": "Plane-wave PAW DFT in VASP 6.6.1, with a cutoff of 520 eV, the Γ point alone, Gaussian smearing of 0.01 eV, a dipole correction, and no spin unless a note says so. A value is r²SCAN+rVV10's unless it names another method.", "vibrations": "Each method's force constants are from central differences of its forces, at ±0.03 Å, or ±0.015 Å for an H on C, N, O, F or another H. Only the atoms whose positions are listed move: the added and the reacting groups, some other groups whose bond to H the step stretches, shortens or turns, and some of the atoms that hold them. The others are held in place, and atoms that a translation of the slab relates share their constants.", "bands": "A band gathers nearby modes with one assignment, and gives their summed intensity and their mean wavenumber, weighted by the intensities of r²SCAN+rVV10's modes. Another method's modes, and those with every moving H replaced by D, are matched by overlap, and left out where that is poor. Modes under 300 cm⁻¹ aren't given, nor the slab's own, nor most that are dark because like groups move out of phase. A band's coupling is the kinetic energy that the held neighbours would have as free masses, as a share of its own. It's stated from 4%, where the band is less sure, and the band is left out from 8%, or from 30% for a ligand's own motion. Some that are given still lie among the slab's own phonons, and would mix with them.", "assignments": "Our code makes the assignments, by each bond's share of the potential energy and the bends' kinetic energies. Shares are rough for bends, and for bonds in a ring or a bridge, so a name with a share under half is unsure too. “On” lists a group's bonded neighbours, and a dash says nothing of a bond's order. Symmetric and antisymmetric compare a bridge's bonds to like atoms, and otherwise the like bonds of the atom that is named first. A skeletal bend changes the directions of the named atom's bonds to heavy atoms. Its share is scaled down above 1100 cm⁻¹, where such motion is mostly recoil. A group is called hydrogen-bonded if its H points towards a C, N, O or F within 2.2 Å, and weakly so within 2.6 Å. Those limits are 2.3 and 2.9 Å for a heavier chalcogen or halogen, and 1.8 and 2.05 Å for a hydride. A force constant is the Cartesian one between the bond's two atoms, along the bond, and not a valence one.", "intensities": "An intensity is the usual double-harmonic one, per mole of cells, for only the named directions of the field. The normal one is from the slope of the whole cell's dipole, so it includes the slab's screening, and is that for a field in the vacuum. That slope is found from the forces in fields of ±0.1 V/Å in PBEsol, and otherwise from the displacements. The in-plane one sums both directions, from PBEsol's Born charges by perturbation theory, with no dipole correction. These are rough on so few k-points, and what their sum misses zero by is taken off the slab's own heavy atoms. ", "anharmonicity": "“With anharmonicity” is an estimate for stretches of H, which takes each bond as a Morse oscillator whose exponent is from DFT's forces at ±0.06 Å, with one exponent for all of a carbon's H. It's rough for hydrogen-bonded groups."}, "known_errors": ["Against 27 measured bands of groups on oxides and nitrides, mostly as powders or films, r²SCAN+rVV10's wavenumbers (with anharmonicity for stretches of H, and otherwise harmonic) are a median 1.5% off, or 27 cm⁻¹, with 11 too high. 25 are within 6%, and the worst is 9% off. Of 24 differences of 20 cm⁻¹ or more between like bands, 19 have the right sign, and their median error is 60%. 2 more measured bands couldn't be matched with a calculated one. 1 hadn't finished, and couldn't turn the verdict. That missed our marks, which were a median of 2.5%, nine in ten within 6%, four signs in five, and differences to 50%.", "Intensities weren't checked on surfaces. In 21 measured bands of 8 small gases, r²SCAN+rVV10's are a median 18% off, and lie between 0.7 and 1.6 times the measured ones, which are themselves unsure by 10 to 20%.", "The former's intensities of over 10 km/mol changed by a median of under 1% (at most 87%).", "The former's intensities of over 10 km/mol changed by a median 3% (at most 25%).", "Wavenumbers are unscaled, and are for this one structure at rest, with its periodic images moving in phase. Overtones, Fermi resonances, line widths, temperature, other conformers and sites, and coupling to groups that are held are all left out."], "before_the_step": {"moving_atoms": "Si₄N₇H₁₁", "modes_given": "27 of 66", "bands": [{"assignment": "antisymmetric N–H stretch of weakly hydrogen-bonded NH₂ on Si", "at": "N133 N134 N144 N152", "modes": 4, "harmonic_per_cm": {"r²SCAN+rVV10": 3600, "rev-vdW-DF2": 3491, "PBEsol": 3509}, "with_anharmonicity_per_cm": 3442, "harmonic_with_D_per_cm": 2654, "bond_Å": {"r²SCAN+rVV10": 1.011, "rev-vdW-DF2": 1.021, "PBEsol": 1.023}, "force_constant_eV_per_Å2": 41.8, "hydrogen_bond": "2.24 Å from H to N"}, {"assignment": "symmetric N–H stretch of weakly hydrogen-bonded NH₂ on Si", "at": "N133 N134 N144 N152", "modes": 4, "harmonic_per_cm": {"r²SCAN+rVV10": 3499, "rev-vdW-DF2": 3392, "PBEsol": 3367}, "with_anharmonicity_per_cm": 3340, "harmonic_with_D_per_cm": 2529, "bond_Å": {"r²SCAN+rVV10": 1.011, "rev-vdW-DF2": 1.021, "PBEsol": 1.023}, "force_constant_eV_per_Å2": 41.8, "hydrogen_bond": "2.24 Å from H to N"}, {"assignment": "N–H stretch of weakly hydrogen-bonded NH on two Si", "at": "N97 N101 N103", "modes": 3, "harmonic_per_cm": {"r²SCAN+rVV10": 3394, "rev-vdW-DF2": 3260, "PBEsol": 3162}, "with_anharmonicity_per_cm": 3221, "harmonic_with_D_per_cm": 2479, "bond_Å": {"r²SCAN+rVV10": 1.021, "rev-vdW-DF2": 1.032, "PBEsol": 1.04}, "force_constant_eV_per_Å2": 38.1, "hydrogen_bond": "2.24 Å from H to N"}, {"assignment": "scissor of NH₂ on Si", "at": "N133 N134 N144 N152", "modes": 4, "harmonic_per_cm": {"r²SCAN+rVV10": 1531, "rev-vdW-DF2": 1481, "PBEsol": 1444}, "range_per_cm": [1523, 1533], "by_field_per_cm": {"normal": 1533, "in_plane": 1526}, "harmonic_with_D_per_cm": 1150}, {"assignment": "bend of NH on two Si", "at": "N97 N101 N103", "modes": 3, "harmonic_per_cm": {"r²SCAN+rVV10": 1214, "rev-vdW-DF2": 1190, "PBEsol": 1188}, "range_per_cm": [1208, 1229], "by_field_per_cm": {"normal": 1226, "in_plane": 1214}}, {"assignment": "antisymmetric Si–N stretch of NH on two Si", "at": "N97", "coupling_percent": 5, "modes": 1, "harmonic_per_cm": {"r²SCAN+rVV10": 950, "rev-vdW-DF2": 927, "PBEsol": 933}, "bond_Å": {"r²SCAN+rVV10": 1.709, "rev-vdW-DF2": 1.718, "PBEsol": 1.718}, "force_constant_eV_per_Å2": 20.4}, {"assignment": "rock of NH₂ on Si", "at": "N133 N134 N144 N152", "share_percent": 71, "mixed_with": "antisymmetric Si–N stretch of NH on two Si (13%)", "coupling_percent": 6, "modes": 4, "harmonic_per_cm": {"r²SCAN+rVV10": 889, "rev-vdW-DF2": 876, "PBEsol": 893}, "range_per_cm": [871, 899], "harmonic_with_D_per_cm": 718}, {"assignment": "Si–N stretch of NH₂ on Si", "at": "N133 N134 N144 N152", "mixed_with": "motion of the slab's own bonds (14%)", "modes": 4, "harmonic_per_cm": {"r²SCAN+rVV10": 836, "rev-vdW-DF2": 811, "PBEsol": 821}, "range_per_cm": [825, 844], "by_field_per_cm": {"normal": 843, "in_plane": 834}, "harmonic_with_D_per_cm": 793, "bond_Å": {"r²SCAN+rVV10": 1.728, "rev-vdW-DF2": 1.741, "PBEsol": 1.732}, "force_constant_eV_per_Å2": 20.2}], "strongest_left_out_for_their_coupling": ["wag of NH₂ on Si", "antisymmetric Si–N stretch of NH on two Si", "bend of NH on two Si", "symmetric Si–N stretch of NH on two Si", "torsion of NH₂ on Si", "skeletal bend at NH on two Si"]}, "after_the_step": {"moving_atoms": "HfSi₅N₇H₁₀Cl₃", "modes_given": "29 of 78", "bands": [{"assignment": "antisymmetric N–H stretch of NH₂ on Si", "at": "N133", "modes": 1, "harmonic_per_cm": {"r²SCAN+rVV10": 3641, "rev-vdW-DF2": 3526, "PBEsol": 3547}, "with_anharmonicity_per_cm": 3484, "harmonic_with_D_per_cm": 2685, "normal_intensity_km_per_mol": {"r²SCAN+rVV10": 1.5, "rev-vdW-DF2": 1.3, "PBEsol": 2.5}, "bond_Å": {"r²SCAN+rVV10": 1.008, "rev-vdW-DF2": 1.018, "PBEsol": 1.019}, "force_constant_eV_per_Å2": 43.1}, {"assignment": "antisymmetric N–H stretch of weakly hydrogen-bonded NH₂ on Hf and Si", "at": "N134", "modes": 1, "harmonic_per_cm": {"r²SCAN+rVV10": 3559, "rev-vdW-DF2": 3447, "PBEsol": 3452}, "with_anharmonicity_per_cm": 3397, "harmonic_with_D_per_cm": 2623, "bond_Å": {"r²SCAN+rVV10": 1.013, "rev-vdW-DF2": 1.023, "PBEsol": 1.025}, "force_constant_eV_per_Å2": 41.1, "hydrogen_bond": "2.49 Å from H to Cl or N"}, {"assignment": "symmetric N–H stretch of NH₂ on Si", "at": "N133", "modes": 1, "harmonic_per_cm": {"r²SCAN+rVV10": 3550, "rev-vdW-DF2": 3437, "PBEsol": 3453}, "with_anharmonicity_per_cm": 3392, "harmonic_with_D_per_cm": 2568, "bond_Å": {"r²SCAN+rVV10": 1.008, "rev-vdW-DF2": 1.018, "PBEsol": 1.019}, "force_constant_eV_per_Å2": 43.0}, {"assignment": "N–H stretch of NH on two Si", "at": "N101", "modes": 1, "harmonic_per_cm": {"r²SCAN+rVV10": 3521, "rev-vdW-DF2": 3412, "PBEsol": 3411}, "with_anharmonicity_per_cm": 3362, "harmonic_with_D_per_cm": 2572, "bond_Å": {"r²SCAN+rVV10": 1.013, "rev-vdW-DF2": 1.023, "PBEsol": 1.025}, "force_constant_eV_per_Å2": 41.1}, {"assignment": "N–H stretch of weakly hydrogen-bonded NH on two Si", "at": "N103", "modes": 1, "harmonic_per_cm": {"r²SCAN+rVV10": 3493, "rev-vdW-DF2": 3389, "PBEsol": 3383}, "with_anharmonicity_per_cm": 3328, "harmonic_with_D_per_cm": 2553, "bond_Å": {"r²SCAN+rVV10": 1.014, "rev-vdW-DF2": 1.024, "PBEsol": 1.026}, "force_constant_eV_per_Å2": 40.6, "hydrogen_bond": "2.38 Å from H to N"}, {"assignment": "less bonded N–H stretch of hydrogen-bonded NH₂ on Hf and Si", "at": "N144", "modes": 1, "harmonic_per_cm": {"r²SCAN+rVV10": 3473, "rev-vdW-DF2": 3364, "PBEsol": 3369}, "with_anharmonicity_per_cm": 3312, "harmonic_with_D_per_cm": 2543, "normal_intensity_km_per_mol": {"r²SCAN+rVV10": 0.8, "rev-vdW-DF2": 0.3, "PBEsol": 0.0}, "bond_Å": {"r²SCAN+rVV10": 1.017, "rev-vdW-DF2": 1.027, "PBEsol": 1.029}, "force_constant_eV_per_Å2": 39.4, "hydrogen_bond": "2.51 Å from H to Cl"}, {"assignment": "antisymmetric N–H stretch of hydrogen-bonded NH₂ on Hf and Si", "at": "N152", "modes": 1, "harmonic_per_cm": {"r²SCAN+rVV10": 3467, "rev-vdW-DF2": 3352, "PBEsol": 3321}, "with_anharmonicity_per_cm": 3301, "harmonic_with_D_per_cm": 2549, "bond_Å": {"r²SCAN+rVV10": 1.019, "rev-vdW-DF2": 1.029, "PBEsol": 1.034}, "force_constant_eV_per_Å2": 38.7, "hydrogen_bond": "2.11 Å from H to N"}, {"assignment": "symmetric N–H stretch of weakly hydrogen-bonded NH₂ on Hf and Si", "at": "N134", "modes": 1, "harmonic_per_cm": {"r²SCAN+rVV10": 3458, "rev-vdW-DF2": 3349, "PBEsol": 3331}, "with_anharmonicity_per_cm": 3295, "harmonic_with_D_per_cm": 2501, "normal_intensity_km_per_mol": {"r²SCAN+rVV10": 0.0, "rev-vdW-DF2": 0.2, "PBEsol": 1.0}, "bond_Å": {"r²SCAN+rVV10": 1.014, "rev-vdW-DF2": 1.024, "PBEsol": 1.027}, "force_constant_eV_per_Å2": 40.5, "hydrogen_bond": "2.35 Å from H to Cl or N"}, {"assignment": "symmetric N–H stretch of hydrogen-bonded NH₂ on Hf and Si", "at": "N152", "modes": 1, "harmonic_per_cm": {"r²SCAN+rVV10": 3378, "rev-vdW-DF2": 3267, "PBEsol": 3244}, "with_anharmonicity_per_cm": 3209, "harmonic_with_D_per_cm": 2446, "bond_Å": {"r²SCAN+rVV10": 1.021, "rev-vdW-DF2": 1.031, "PBEsol": 1.033}, "force_constant_eV_per_Å2": 38.2, "hydrogen_bond": "2.29 Å from H to Cl"}, {"assignment": "N–H stretch of hydrogen-bonded NH₂ on Hf and Si", "at": "N144", "modes": 1, "harmonic_per_cm": {"r²SCAN+rVV10": 3320, "rev-vdW-DF2": 3208, "PBEsol": 3163}, "with_anharmonicity_per_cm": 3144, "harmonic_with_D_per_cm": 2412, "bond_Å": {"r²SCAN+rVV10": 1.026, "rev-vdW-DF2": 1.036, "PBEsol": 1.041}, "force_constant_eV_per_Å2": 36.2, "hydrogen_bond": "2.21 Å from H to Cl"}, {"assignment": "scissor of NH₂ on Hf and Si", "at": "N134 N144 N152", "modes": 3, "harmonic_per_cm": {"r²SCAN+rVV10": 1562, "rev-vdW-DF2": 1518, "PBEsol": 1490}, "range_per_cm": [1547, 1571], "harmonic_with_D_per_cm": 1156}, {"assignment": "scissor of NH₂ on Si", "at": "N133", "modes": 1, "harmonic_per_cm": {"r²SCAN+rVV10": 1555, "rev-vdW-DF2": 1510, "PBEsol": 1475}, "harmonic_with_D_per_cm": 1171}, {"assignment": "bend of NH on two Si", "at": "N101 N103", "mixed_with": "antisymmetric Si–N stretch of NH on two Si (17%)", "modes": 2, "harmonic_per_cm": {"r²SCAN+rVV10": 1164, "rev-vdW-DF2": 1134, "PBEsol": 1113}, "range_per_cm": [1157, 1172]}, {"assignment": "antisymmetric Si–N stretch of N on Hf and two Si", "at": "N97", "share_percent": 66, "modes": 1, "harmonic_per_cm": {"r²SCAN+rVV10": 1045, "rev-vdW-DF2": 1014, "PBEsol": 1031}, "harmonic_with_D_per_cm": 1045, "bond_Å": {"r²SCAN+rVV10": 1.704, "rev-vdW-DF2": 1.714, "PBEsol": 1.708}, "force_constant_eV_per_Å2": 19.1}, {"assignment": "twist of NH₂ on Hf and Si", "at": "N144 N152", "share_percent": 67, "mixed_with": "wag of NH₂ on Hf and Si (17%)", "modes": 2, "harmonic_per_cm": {"r²SCAN+rVV10": 972, "rev-vdW-DF2": 953, "PBEsol": 943}, "range_per_cm": [963, 978], "harmonic_with_D_per_cm": 743}, {"assignment": "wag of NH₂ on Hf and Si", "at": "N144", "share_percent": 65, "mixed_with": "twist of NH₂ on Hf and Si (22%)", "modes": 1, "harmonic_per_cm": {"r²SCAN+rVV10": 950, "rev-vdW-DF2": 924, "PBEsol": 899}}, {"assignment": "wag of NH₂ on Hf and Si", "at": "N152", "modes": 1, "harmonic_per_cm": {"r²SCAN+rVV10": 904, "rev-vdW-DF2": 889, "PBEsol": 881}}, {"assignment": "rock of NH₂ on Hf and Si", "at": "N134", "share_percent": 41, "mixed_with": "twist of NH₂ on Hf and Si (38%)", "modes": 1, "harmonic_per_cm": {"r²SCAN+rVV10": 852, "rev-vdW-DF2": 831, "PBEsol": 824}, "normal_intensity_km_per_mol": {"r²SCAN+rVV10": 0.3, "rev-vdW-DF2": 0.1, "PBEsol": 0.3}}, {"assignment": "rock of NH₂ on Si", "at": "N133", "coupling_percent": 4, "modes": 1, "harmonic_per_cm": {"r²SCAN+rVV10": 810, "rev-vdW-DF2": 800, "PBEsol": 796}, "harmonic_with_D_per_cm": 688, "normal_intensity_km_per_mol": {"r²SCAN+rVV10": 1.4, "rev-vdW-DF2": 0.8, "PBEsol": 4.3}}, {"assignment": "Si–N stretch of NH₂ on Hf and Si", "at": "N134 N144 N152", "share_percent": 67, "modes": 4, "harmonic_per_cm": {"r²SCAN+rVV10": 803, "rev-vdW-DF2": 779, "PBEsol": 787}, "range_per_cm": [770, 841], "by_field_per_cm": {"normal": 829, "in_plane": 796}, "harmonic_with_D_per_cm": 785, "bond_Å": {"r²SCAN+rVV10": 1.758, "rev-vdW-DF2": 1.77, "PBEsol": 1.764}, "force_constant_eV_per_Å2": 16.5}, {"assignment": "wag of NH₂ on Hf and Si", "at": "N134", "share_percent": 76, "coupling_percent": 5, "modes": 1, "harmonic_per_cm": {"r²SCAN+rVV10": 743, "rev-vdW-DF2": 723, "PBEsol": 703}}, {"assignment": "bend of NH on two Si", "at": "N103", "share_percent": 54, "mixed_with": "torsion of NH₂ on Si (19%)", "modes": 1, "harmonic_per_cm": {"r²SCAN+rVV10": 693, "rev-vdW-DF2": 679, "PBEsol": 689}, "harmonic_with_D_per_cm": 493, "normal_intensity_km_per_mol": {"r²SCAN+rVV10": 0.4, "rev-vdW-DF2": 0.4, "PBEsol": 0.0}}], "strongest_left_out_for_their_coupling": ["bend of NH on two Si", "antisymmetric Si–N stretch of NH on two Si", "symmetric Si–N stretch of NH on two Si", "skeletal bend at NH on two Si", "skeletal bend at Si on Hf and four N", "skeletal bend at Hf on three Cl, four N and Si"]}, "difference_spectrum": {"about": "r²SCAN+rVV10's harmonic spectrum of the moving groups alone, after the step less before, for a field along the normal, with Gaussian lines 20 cm⁻¹ wide at half height. A band that only shifts makes a loss beside a gain, though one of the two can be too low or too weak to be listed. Gases aren't included. Nor are any groups that were held, whose intensities can change by as much or more, as an adsorbate screens or turns them.", "peaks": [{"per_cm": 3601, "mostly": "antisymmetric N–H stretch of weakly hydrogen-bonded NH₂ on Si"}, {"per_cm": 3557, "mostly": "antisymmetric N–H stretch of weakly hydrogen-bonded NH₂ on Hf and Si"}, {"per_cm": 3521, "mostly": "N–H stretch of NH on two Si"}, {"per_cm": 3492, "mostly": "N–H stretch of weakly hydrogen-bonded NH on two Si"}, {"per_cm": 3468, "mostly": "antisymmetric N–H stretch of hydrogen-bonded NH₂ on Hf and Si"}, {"per_cm": 3395, "mostly": "N–H stretch of weakly hydrogen-bonded NH on two Si"}, {"per_cm": 3374, "mostly": "symmetric N–H stretch of hydrogen-bonded NH₂ on Hf and Si"}, {"per_cm": 3320, "mostly": "N–H stretch of hydrogen-bonded NH₂ on Hf and Si"}, {"per_cm": 1559, "mostly": "scissor of NH₂ on Si"}, {"per_cm": 1532, "mostly": "scissor of NH₂ on Si"}, {"per_cm": 1229, "mostly": "bend of NH on two Si"}, {"per_cm": 1159, "mostly": "bend of NH on two Si"}], "held_groups": "By PBEsol's forces in fields of ±0.1 V/Å, and with each bond as a local mode, the held bonds' stretches' summed normal intensity goes from 164 to 124 km/mol for 16 N–H."}, "run_times": ["r²SCAN+rVV10 relaxation in VASP, after a rough warm-up in PBEsol, 2 runs (159 to 162 atoms): 837 to 1,913 s each on 32 vCPUs (AMD EPYC).", "r²SCAN+rVV10 force constants and dipole derivatives by finite differences in VASP, after a rough warm-up in PBEsol, 18 runs (159 to 162 atoms): 1,017 to 7,144 s each on 32 vCPUs (AMD EPYC, Intel Xeon).", "rev-vdW-DF2 relaxation in VASP, after a rough warm-up in PBEsol, 2 runs (159 to 162 atoms): 1,133 to 3,009 s each on 16 vCPUs (AMD EPYC, Intel Xeon).", "rev-vdW-DF2 force constants and dipole derivatives by finite differences in VASP, after a rough warm-up in PBEsol, 15 runs (159 to 162 atoms): 1,221 to 8,190 s each on 16 vCPUs (AMD EPYC, Intel Xeon).", "PBEsol relaxation in VASP, after a rough warm-up in PBEsol, 2 runs (159 to 162 atoms): 748 to 1,063 s each on 16 vCPUs (AMD EPYC).", "PBEsol force constants and dipole derivatives by finite differences in VASP, after a rough warm-up in PBEsol, 15 runs (159 to 162 atoms): 546 to 3,819 s each on 16 vCPUs (AMD EPYC).", "PBEsol Born charges by perturbation theory in VASP, after a rough warm-up in PBEsol, 2 runs (159 to 162 atoms): 2,171 to 4,001 s each on 16 vCPUs (AMD EPYC).", "PBEsol forces in two fields along the normal in VASP, after a rough warm-up in PBEsol, 2 runs (159 to 162 atoms): 367 to 464 s each on 16 vCPUs (AMD EPYC)."]}